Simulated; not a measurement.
{"formula": "Nb2Ir2GaSb", "space_group": "I-42d", "property": "electric field gradients and quadrupole couplings", "method": {"name": "r²SCAN", "program": "dft", "known_error": "These runs use's own PAW data, which differ from the ground state's."}, "notes": ["The gradients are for atoms at rest. Vzz is the tensor's principal value of largest size. A coupling is the size of eQVzz/h, for the isotope's tabulated quadrupole moment Q (Stone, IAEA, INDC(NDS)-0833, 2021).", "Spin–orbit coupling is left out, which can move the gradients at and beside Ir and Sb. In our tests it moved some heavy elements' by next to nothing, and Bi's in Bi₂Se₃ by over half.", "The remaining notes are on the crystal's structure and ground state.", "In an intermetallic compound, boride, carbide or silicide of a transition metal, the gap in r²SCAN can be too wide as well as too narrow."], "caution": "Some of these results are doubtful; see the notes after them.", "values": {"sites": {"Nb": {"Vzz_1e21_V_per_m2": -2.64, "asymmetry": 0.93, "isotope": "93Nb", "quadrupole_coupling_size_MHz": 20.4, "highest_NQR_line_MHz": 3.15}, "Ir": {"Vzz_1e21_V_per_m2": -10.6, "asymmetry": 0.9, "Vzz_axis": "at 89° to its shortest bond (to Nb)", "isotope": "191Ir", "quadrupole_coupling_size_MHz": 209, "highest_NQR_line_MHz": 118}, "Ga": {"Vzz_1e21_V_per_m2": -0.73, "asymmetry": 0.0, "isotope": "69Ga", "quadrupole_coupling_size_MHz": 3.0, "highest_NQR_line_MHz": 1.5}, "Sb": {"Vzz_1e21_V_per_m2": 1.39, "asymmetry": 0.0, "isotope": "121Sb", "quadrupole_coupling_size_MHz": 18.2, "highest_NQR_line_MHz": 5.47}}}, "structure": {"cell": {"a": 6.107, "c": 12.198}, "sites": [["Nb", "8c", 0, 0, 0.2445], ["Ir", "8d", 0.2458, 0.25, 0.125], ["Ga", "4a", 0, 0, 0], ["Sb", "4b", 0, 0, 0.5]], "relaxed_in": "r²SCAN", "starting_structure": "a calculated one from the Open Quantum Materials Database"}, "ground_state": {"method": "r²SCAN", "program": "dft", "energy_above_hull_meV_per_atom": 0, "magnetic_order": "none"}, "notes_on_the_results": {"notes": ["By Löwdin's projections in the DFT code, Ir's d orbitals hold 7.99 electrons, and dxy + dx²−y² − (dxz + dyz)/2 − dz² is −0.03, with z along the axis of Vzz. These counts move charge from anions to cations, so they compare only between sites with like neighbours, and to about 0.03 electron. A positive imbalance makes Vzz more positive, but uneven p orbitals, which aren't counted, often outweigh it.", "The gradient at Ir is less sure than the known error says.", "Where the asymmetry is near 1, Vzz's sign and axis say little."]}, "run_times": {"this_property": ["r²SCAN single point with electric field gradients (12 atoms, 200 k-points): 29 s on 4 vCPUs (Intel Xeon).", "r²SCAN single point (12 atoms, 200 k-points): 24 s on 4 vCPUs (AMD EPYC).", "Together these used 3.5 vCPU-minutes."]}}